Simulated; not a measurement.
{"formula": "Li8N2Te", "space_group": "I4_1md", "property": "point defect", "of": {"defect": "F on Te's site"}, "method": {"name": "DD-RSH-CAM supercell at one k-point, with the atoms held where r²SCAN left them after a search in PBEsol, and corrected for its size", "program": "VASP 6.6.1, with our DFT code for the band gap and the permittivities, and pydefect 0.10.1 for the correction", "known_error": "Seventeen donors' levels were 0.19 eV from measured ones on average, but the six deeper than 0.1 eV were 0.4 off and the worst 1.7."}, "notes": ["Charges from +1 to −1 were calculated, in a supercell of 88 atoms whose images lie 10.1 Å apart. There, at one mean-value k-point, away from Γ, VASP relaxed twelve defect structures with PBEsol, and then, with r²SCAN, the best at each charge that the defect held. A relaxation stops, often at its first step in the second functional, once it is predicted to gain under 4 meV more in the first or 8 meV in the second, and that gain is counted. One that runs out of steps may have up to 50 meV left. The size correction (after Kumagai and Oba) uses a static permittivity of 14.9 to 15.2 by axis.", "Only the nearest neighbours are listed, so longer bonds may be left out.", "The remaining notes are on the crystal's structure and ground state.", "The gap in r²SCAN is typically 20 to 30% too narrow, by our tests."], "structure": {"cell": {"a": 7.167, "c": 10.191}, "sites": [["Li", "4a", 0, 0, 0], ["Li", "4a", 0, 0, 0.4178], ["Li", "8b", 0, 0.1542, 0.1845], ["Li", "16c", 0.1861, 0.2456, 0.5476], ["N", "8b", 0, 0.269, 0.3759], ["Te", "4a", 0, 0, 0.7296]], "relaxed_in": "r²SCAN", "starting_structure": "a calculated one from the Materials Project"}, "values": {"host_band_gap_eV": 3.98, "stable_charges": [1, 0, -1], "transition_levels": [{"charges": "+1/0", "above_valence_band_eV": 2.07, "below_conduction_band_eV": 1.91}, {"charges": "0/-1", "above_valence_band_eV": 2.69, "below_conduction_band_eV": 1.29}]}, "ground_state": {"method": "r²SCAN", "program": "our DFT code", "energy_above_hull_meV_per_atom": 0, "magnetic_order": "none"}, "notes_on_the_results": {"notes": ["VASP then ran DD-RSH-CAM on three of the defect's structures and on the perfect cell, with the atoms held. Those are the states that were stable in r²SCAN or might become so, and the hybrid hasn't tested any other charge. The valence-band top is the perfect cell's highest level, moved by r²SCAN's step from its k-point to the true top, and the gap of 4.0 eV is DD-RSH-CAM's by our DFT code. These values leave out spin–orbit coupling, which narrows the ground state's gap by 0.04 eV. DD-RSH-CAM's share of exact exchange falls from 100% at short range to 18% at long range, which is the inverse of the crystal's electronic permittivity, and is half way between at 0.4 Å.", "As the Fermi level rises through the gap, the defect's charge goes from +1 to 0, then −1. (+1/0) lies 2.07 eV above the valence-band top and 1.91 eV below the conduction-band bottom. (0/−1) lies 2.69 eV above the valence-band top and 1.29 eV below the conduction-band bottom.", "Counting from the valence-band top, the study from r²SCAN's energies, in HSE06's gap of 3.4 eV, has (+1/0) at 1.71 eV; (0/−1) at 2.37 eV. That puts (+1/0) 1.67 eV and (0/−1) 1.02 eV below HSE06's conduction-band bottom.", "At a charge of +1, it has 6 Li at 1.97 to 3.32 Å, where Te had 12 Li at 2.76 to 3.24 Å (of which 7 Li are now 3.39 to 4.39 Å away), and lies 1.4 Å off the site. At a charge of 0, with one unpaired electron, it has 6 Li at 1.93 to 3.34 Å, where Te had 12 Li at 2.76 to 3.24 Å (of which 7 Li are now 3.47 to 4.38 Å away), and lies 1.6 Å off the site. At a charge of −1, it has 6 Li at 1.87 to 3.36 Å, where Te had 12 Li at 2.76 to 3.24 Å (of which 7 Li are now 3.49 to 4.35 Å away), and lies 1.7 Å off the site."]}, "run_times": {"this_property": ["Our DFT code, r²SCAN DFPT permittivity and Born charges with their ground state (22 atoms, 75 k-points, further k-points of its own for the field's response): 12 s on 16 vCPUs (AMD EPYC).", "Our DFT code, RPA@r²SCAN dielectric matrix at one q-point with its ground state (22 atoms, 4 k-points, 1,092 empty bands, 150 eV screening cutoff): 31 s on 16 vCPUs (Intel Xeon).", "Our DFT code, DD-RSH-CAM single point (22 atoms, 75 k-points): 44 s on 16 vCPUs (AMD EPYC).", "Our DFT code, DD-RSH-CAM's screened stand-in single point with band energies (22 atoms, 75 k-points, bands at 4 k-points): 86 s on 16 vCPUs (AMD EPYC).", "Our DFT code, r²SCAN single point (22 atoms, 75 k-points): 12 s on 4 vCPUs (AMD EPYC).", "Our DFT code, HSE06 single point with band energies (22 atoms, 75 k-points, bands at 4 k-points): 1.8 min on 16 vCPUs (AMD EPYC).", "Our DFT code, r²SCAN single point with band energies (22 atoms, 75 k-points, bands at 4 k-points): 11 s on 4 vCPUs (AMD EPYC).", "Our DFT code, r²SCAN DFPT Γ-point phonons, permittivity and Born charges with their ground state (22 atoms, 75 k-points, further k-points of its own for the field's response): 39 s on 16 vCPUs (AMD EPYC).", "pydefect, finite-size charge corrections, 12 runs: 2 to 3 s each on 4 vCPUs (AMD EPYC), summing to 27 s.", "Its runs, timed or not, include those on the perfect crystal, and the semilocal search for the defect's structures."]}}